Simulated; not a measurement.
{"formula": "C7H8Br2", "space_group": "P-1", "property": "orbital make-up of the electronic states", "method": {"name": "r²SCAN+rVV10, with Löwdin's projections of the states", "program": "our DFT code", "known_error": "In our tests on 61 crystals, our DFT code and VASP agreed within 0.05 eV on a centre and 1 point on a share nine times in ten, but another choice of orbitals often changes a share by 10 to 60% of itself, and typically moves a centre by 0.1 eV, or by 0.3 for an early metal's d and 0.7 for a metal's p."}, "notes": ["Our DFT code projects the states on free atoms' orbitals, made orthogonal by Löwdin's method, and our own script averages over energy, so counts and shares are approximate.", "A shell's centre is the mean energy of the middle 80% of its filled states, over all its element's atoms, and its marks are the means around their 10% and 90% points. Its count includes its share of the bonds, so a formally empty shell has one too.", "Energies are from the valence-band top, and states are counted down to −12 eV, or −17 for C 2p and Br 4p. A shell may have gaps between its marks, so its centre is a mean and needn't be a level. Weight in a distant band can pull a mark far out, and the centre too.", "The shares of the highest filled and the lowest empty state are means over any states that are degenerate with them. Those within 0.3 eV can differ, since a flatter band nearby can outweigh that state.", "The rest of the states lies in shells that aren't named, such as most elements' outer s, or in no orbital, as between the atoms.", "These states are calculated without spin–orbit coupling, which would split Br 4p."], "caution": "The crystal's structure or ground state is in some doubt; see the notes after the results.", "values": {"filled_shells": {"C 2p": {"electrons_per_atom": 3.2, "centre_eV": null, "lower_mark_eV": null, "upper_mark_eV": -0.8}, "H 1s": {"electrons_per_atom": 0.7, "centre_eV": -5.15, "lower_mark_eV": -9.8, "upper_mark_eV": -2.6}, "Br 4p": {"electrons_per_atom": 5.1, "centre_eV": -2.16, "lower_mark_eV": -4.8, "upper_mark_eV": -0.5}}, "shares_within_0.3_eV_of_the_valence_band_top_percent": {"C 2p": 67, "Br 4p": 29, "H 1s": 3, "the rest": 1}, "shares_within_0.3_eV_of_the_conduction_band_bottom_percent": {"Br 4p": 83, "C 2p": 12, "the rest": 5}, "shares_of_the_highest_filled_state_percent": {"C 2p": 66, "Br 4p": 31, "H 1s": 3, "the rest": 1}, "shares_of_the_lowest_empty_state_percent": {"Br 4p": 83, "C 2p": 12, "the rest": 5}}, "structure": {"cell": {"a": 5.247, "b": 11.565, "c": 13.69, "alpha": 78.48, "beta": 80.6, "gamma": 84.17}, "sites": [["C", "2i", 0.0153, 0.2631, 0.1879], ["C", "2i", 0.0248, 0.7533, 0.1339], ["C", "2i", 0.0454, 0.032, 0.2955], ["C", "2i", 0.0387, 0.6543, 0.3055], ["C", "2i", 0.1069, 0.9389, 0.7818], ["C", "2i", 0.126, 0.7403, 0.2235], ["C", "2i", 0.1209, 0.8231, 0.8354], ["C", "2i", 0.1501, 0.4206, 0.7008], ["C", "2i", 0.1628, 0.3209, 0.8735], ["C", "2i", 0.1679, 0.2353, 0.2645], ["C", "2i", 0.182, 0.118, 0.3183], ["C", "2i", 0.246, 0.5133, 0.6132], ["C", "2i", 0.2481, 0.4071, 0.7915], ["C", "2i", 0.3118, 0.3269, 0.2912], ["H", "2i", 0.0008, 0.3531, 0.146], ["H", "2i", 0.0574, 0.9425, 0.3382], ["H", "2i", 0.0876, 0.8218, 0.0707], ["H", "2i", 0.1201, 0.6442, 0.375], ["H", "2i", 0.1645, 0.5081, 0.546], ["H", "2i", 0.1962, 0.6022, 0.6298], ["H", "2i", 0.2172, 1.0051, 0.7985], ["H", "2i", 0.2428, 0.7991, 0.8942], ["H", "2i", 0.2461, 0.3095, 0.9426], ["H", "2i", 0.2735, 0.7967, 0.2295], ["H", "2i", 0.2557, 0.4152, 0.2521], ["H", "2i", 0.3057, 0.094, 0.3765], ["H", "2i", 0.276, 0.3251, 0.3725], ["H", "2i", 0.3951, 0.4635, 0.7978], ["H", "2i", 0.4569, 0.5036, 0.5953], ["H", "2i", 0.5207, 0.3096, 0.2712], ["Br", "2i", 0.2483, 0.8547, 0.5333], ["Br", "2i", 0.324, 0.5607, 0.0324], ["Br", "2i", 0.3295, 0.0317, 0.0585], ["Br", "2i", 0.4192, 0.2146, 0.5851]], "relaxed_in": "r²SCAN+rVV10", "starting_structure": "a measured one from the Crystallography Open Database"}, "ground_state": {"method": "r²SCAN+rVV10", "program": "our DFT code", "energy_above_hull_meV_per_atom": 122, "magnetic_order": "none"}, "notes_on_the_results": {"notes": ["Part of C 2p lies far down, among the s bands, which pull its lower mark down to −10.9 eV, and can pull its centre too, which comes out at −4.69 eV, so neither is given as a value.", "The remaining notes are on the crystal's structure and ground state.", "Its volume ends 6% smaller than in the measured structure from which it began. The calculation leaves out thermal and zero-point expansion.", "In our tests on crystals of molecules, so narrow a gap in r²SCAN+rVV10 was typically 25 to 40% narrower than HSE06's, which may itself be too narrow."]}, "run_times": {"this_property": ["Our DFT code, r²SCAN+rVV10 single point with density of states (68 atoms, 45 k-points, 275-point k-mesh for the density of states): 5.8 min on 16 vCPUs (AMD EPYC)."]}}